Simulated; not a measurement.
{"formula": "Fe3CoAs8", "space_group": "P2/m", "property": "magnetic ground state among collinear orders", "method": {"name": "r²SCAN", "program": "dft", "known_error": "On metals of V to Ni other than oxides and halides in our tests, it told rightly whether a magnet has a net moment or is an antiferromagnet in 82 of 96, made strong magnets' net moments 14% too large on average, and gave moments to 13 of 22 that have no magnetic order. Its competing phases and elements may have used any of our builds. Put on one zero, their energies agreed within 0.13 meV per atom in nine of ten, but about one magnetic run in fifty ended in another state."}, "notes": ["The moments are spins alone, and a site's is that within a sphere whose radius is about 0.4 of its atom's shortest bond.", "A label such as Fe1 counts that element's sites, in the structure's order.", "The polarisation is averaged over about 0.1 eV.", "Moments that are too large can reverse the polarisation's sign, as they do in iron.", "r²SCAN puts the magnetic metals Cr, Fe and Co too low in energy beside many of their compounds, so one that has been made can seem unstable, most of all where that element is among its competing phases.", "In our tests r²SCAN made most magnetic metals' net moments too large, a few by over half. A weak moment can be several times too large, and even a large one may not be real."], "caution": "Some of these results are doubtful; see the notes after them.", "values": {"magnetic_order": "ferrimagnetic", "kind_of_order_is_decided_in_this_method": true, "net_moment_μB_per_formula_unit": 0.55, "magnetisation_T": 0.035, "site_moments_μB": {"Fe1": [0.8, -0.8], "Fe2": [0.86, -0.89], "Co": 0.64}, "spin_polarisation_at_fermi_level_percent": 7, "list_of_orders": [{"order": "spins opposed in all of the Fe1–Fe1 pairs at 2.92 Å, all of the Fe2–Fe2 pairs at 5.93 Å and all at 5.98 Å (no moment on Co)", "energy_meV_per_magnetic_atom": -8.9}, {"order": "spins opposed in all of the Fe1–Fe1 pairs at 2.92 Å, all of the Fe2–Fe2 pairs at 5.93 Å and 4/5 at 5.98 Å (no moment on Co)", "energy_meV_per_magnetic_atom": -7.5}, {"order": "spins opposed in all of the Fe1–Fe1 pairs at 2.92 Å, none of the Fe2–Fe2 pairs at 5.93 Å and all at 5.98 Å (no moment on Co)", "energy_meV_per_magnetic_atom": -6.1}, {"order": "parallel spins (0.4 μB on only 2/3 of the Fe)", "energy_meV_per_magnetic_atom": 0}]}, "structure": {"cell": {"a": 5.225, "b": 2.943, "c": 11.924, "beta": 90.1}, "sites": [["Fe", "1a", 0, 0, 0], ["Fe", "2n", 0.4988, 0.5, 0.749], ["Co", "1c", 0, 0, 0.5], ["As", "2m", 0.1788, 0, 0.3169], ["As", "2m", 0.1797, 0, 0.819], ["As", "2n", 0.3212, 0.5, 0.0684], ["As", "2n", 0.3211, 0.5, 0.5684]], "relaxed_in": "r²SCAN", "starting_structure": "a guess, made by putting other elements into another crystal's structure, and relaxing or resizing it with learned potentials"}, "ground_state": {"method": "r²SCAN", "program": "dft", "energy_above_hull_meV_per_atom": 6}, "notes_on_the_results": {"notes": ["By their coarse meshes of k-points, the list's energies can be several meV off.", "Spins are opposed in all of the Fe1–Fe1 pairs at 2.94 Å and in all of the Fe2–Fe2 pairs at 2.94 Å.", "This is the lowest state found from 30 collinear starts. The list's distances and energies, per Fe or Co atom, are from rougher runs with fewer k-points, on the structure relaxed from parallel spins. The order that ends lowest has all of Fe1–Fe1 at 2.92 Å, half of Co–Fe2 at 4.21 Å, none of Fe2–Fe2 at 5.93 Å and all at 5.98 Å opposed. With the two compared states relaxed and with the full k-points, this state lies 26 meV per Fe or Co atom below parallel spins. The order that is lowest in the list ends 12.0 meV per Fe or Co atom above this one. The list leaves out further states, from −5.4 up.", "In its magnetic order, a distortion shifts atoms by up to 0.01 Å, which is averaged out in the structure that is given."]}}